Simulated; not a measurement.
{"formula": "GaSn2Sb", "space_group": "I-42d", "property": "band gap", "method": {"name": "HSE06, without phonons or spin–orbit coupling, but for the values that name the coupling", "program": "dft", "known_error": "In our tests HSE06 closed several narrow gaps, of up to 0.3 eV, and an optical one of 0.75 eV. A zero can also be false where the real crystal has a lower symmetry."}, "caution": "The crystal's structure or ground state is in some doubt; see the notes after the results.", "values": {"band_gap_eV": 0.0, "band_gap_with_spin_orbit_eV": 0.0}, "structure": {"cell": {"a": 6.331, "c": 12.716}, "sites": [["Ga", "4a", 0, 0, 0], ["Sn", "8d", 0.2192, 0.25, 0.125], ["Sb", "4b", 0, 0, 0.5]], "relaxed_in": "r²SCAN+rVV10", "starting_structure": "a calculated one from the Alexandria database"}, "ground_state": {"method": "r²SCAN+rVV10", "program": "dft", "energy_above_hull_meV_per_atom": 82, "band_gap_eV": 0.0, "band_gap_with_spin_orbit_eV": 0.0, "magnetic_order": "none"}, "notes_on_the_results": {"notes": ["The bands touch, cross or nearly do, so any gap is under 0.05 eV.", "The band edges aren't followed once the gap has closed, so how far the bands overlap or have crossed is unknown.", "When HSE06 is made self-consistent with spin–orbit coupling, any gap is still under 0.05 eV.", "The remaining notes are on the crystal's structure and ground state.", "The ground state's bands, in r²SCAN+rVV10, touch or overlap only slightly, and that functional can close a real gap."]}, "run_times": {"this_property": ["HSE06 single point with band energies (8 atoms, 75 k-points, bands at 4 k-points): 2.5 min on 16 vCPUs (Intel Xeon).", "HSE06+SOC single point with band energies (8 atoms, 75 k-points, bands at 1 k-point): 3.9 min on 32 vCPUs (AMD EPYC).", "Together these used 2.7 vCPU-hours."]}}